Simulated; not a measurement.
{"formula": "GdCdSn2", "space_group": "P4/mmm", "property": "optical response and colour of a metal", "method": {"name": "r²SCAN", "program": "dft", "known_error": "In our tests on 21 metals, its reflectance near 633 nm missed the measured one by 4 percentage points in the median, but by 19 to 28 in copper, TiN and AuAl₂, and in an earlier test by 38 in VN."}, "notes": ["The spectrum is that of independent particles, without local fields or spin–orbit coupling. The free electrons' damping isn't calculated, but taken as 0.1 eV. The transitions between bands are smeared by 0.1 eV, and their lifetimes, which would smooth peaks and dips, are left out.", "A reflectance is a flat surface's at normal incidence, and the colour is that of its mirror reflection in daylight. They and ε are means over polarisations. The film is free-standing and has that mean ε, and the sunlight is AM1.5G. The sphere is far smaller than the wavelength, and a value for a range is a mean over photon energy.", "These are the figures of the magnetic order that is given, and can change much with that order. The plasma energy and colour can be far off if the moments are false. r²SCAN misplaces the f levels of Gd, so the transitions from or to them are unreliable.", "The lowest plasmon is taken as the first energy at which ε₁ rises through zero with an ε₂ under 2, or under 5 if that zero is sharp. The strongest peak of energy loss can lie far higher. Over 8 eV ε₁ often grazes zero, so the plasmon can be many eV wide, and another zero could have counted. Its energy hasn't been tested against measurement.", "The remaining notes are on the crystal's structure and ground state.", "r²SCAN can choose the wrong magnetic order in a metal."], "values": {"unscreened_plasma_energy_of_free_electrons_eV": 5.64, "least_unscreened_plasma_energy_over_polarisations_eV": 5.15, "polarisation_of_plasmon_and_onset": "across c", "lowest_plasmon_eV": 12.89, "interband_onset_eV": null, "reflectance_percent": {"450 nm": 60, "550 nm": 63, "633 nm": 65, "650 nm": 66}, "permittivity_at_633_nm": {"ε1": -9.3, "ε2": 17}, "interband_ε2": {"0.5 eV": 144, "0.75 eV": 77, "1 eV": 41, "1.25 eV": 26, "1.5 eV": 19, "2 eV": 17, "3 eV": 13, "5 eV": 6.9}, "plasmonic_quality_−ε1/ε2_at_633_nm": 0.55, "colour_CIELAB": {"L*": 83, "a*": 0, "b*": 2, "C*": 2}, "sunlight_absorbed_by_an_opaque_piece_percent": 28, "daylight_through_a_10_nm_film_percent": 24, "width_of_hyperbolic_range_eV": 0.0, "absorption_of_a_small_sphere_in_water_um2_per_um3": {"400 to 700 nm": 15, "700 to 1350 nm": 3.7}, "mean_interband_ε2_from_800_to_2500_nm": 53}, "structure": {"cell": {"a": 4.755, "c": 4.422}, "sites": [["Gd", "1a", 0, 0, 0], ["Cd", "1c", 0.5, 0.5, 0], ["Sn", "2e", 0, 0.5, 0.5]], "relaxed_in": "r²SCAN", "starting_structure": "a calculated one, made by putting other elements into a structure from the Materials Project or the Crystallography Open Database and relaxing it with the learned potential PET-OMat"}, "ground_state": {"method": "r²SCAN", "program": "dft", "energy_above_hull_meV_per_atom": 0, "magnetic_order": "antiferromagnetic"}, "notes_on_the_results": {"notes": ["The free electrons' plasma energy is 5.64 eV (5.9 across c and 5.1 along c). The plasmon is given for light polarised across c, where the crystal conducts best. With the transitions between bands, the lowest plasmon lies at 12.89 eV, where that polarisation's ε₁ rises through zero and ε₂, with the free electrons' part, is 0.52.", "For light polarised across c, the ε₂ of the transitions between bands is already over 1 at 0.3 eV, the lowest energy that is looked at, so no onset is given. A clear window, in which it stays under 1 just above the plasmon, is looked for only where the plasmon lies under 5 eV.", "At 633 nm, by axis, ε is −12 + 16i across c and −3.1 + 19i along c. Depending on the polarisation, it reflects 69% across c and 56% along c, a contrast of 12 points by the unrounded values.", "The absorption of a small sphere of it in water has no strong, clear peak between 0.5 and 5 eV, but rises to 76 μm² per μm³ by 5 eV. The sphere's plasmon needs ε₁ near −3.5 and a small ε₂."]}, "run_times": {"this_property": ["r²SCAN single point with independent-particle optics (8 atoms, 432 k-points, 149 bands, k·p interpolation between the k-points, spin-polarised): 4.7 min on 4 vCPUs (Intel Xeon)."]}}